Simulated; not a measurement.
{"formula": "CuSbSe2", "space_group": "Pnma", "property": "point defect", "of": {"defect": "F on Se's site", "site": ["Se", "4c", 0.3756, 0.25, 0.5972]}, "method": {"name": "r²SCAN+rVV10 supercell at one k-point, searched from several starting structures in PBEsol, corrected for its size, and set against HSE06's band edges", "program": "VASP 6.6.1, with our DFT code for the band edges and the permittivity, and pydefect 0.10.1 for the correction", "known_error": "Twenty donors' levels were 0.15 eV from measured ones on average, but the seven deeper than 0.1 eV were 0.4 off and the worst 1.4; formation energies were 0.5 eV off for Schottky and Frenkel pairs, nearly all in halides, and a like calculation of neutral oxygen vacancies was 0.8 eV off."}, "notes": ["Charges from +1 to −1 were calculated, in a supercell of 64 atoms whose images lie 10.2 Å apart. There, at one mean-value k-point, away from Γ, VASP relaxed twelve defect structures with PBEsol, and then, with r²SCAN+rVV10, the best at each charge that the defect held. A relaxation stops, often at its first step in the second functional, once it is predicted to gain under 4 meV more in the first or 8 meV in the second, and that gain is counted. One that runs out of steps may have up to 50 meV left. The size correction (after Kumagai and Oba) uses a static permittivity of 16 to 55 by axis. Of two sites it is on the one that is lowest at a charge of +1, by 0.52 eV in PBEsol. Its other charges were started only there, and on another site its levels may differ.", "F₂ is taken as no richer than at 1000 K and 1 bar, and all else is at 0 K.", "Only the nearest neighbours are listed, so longer bonds may be left out.", "The remaining notes are on the crystal's structure and ground state.", "r²SCAN+rVV10 puts Cu's and Ag's filled d levels too high, so such a compound's gap is typically 0.6 to 1.1 eV too narrow, and can close."], "values": {"host_band_gap_eV": 1.21, "stable_charges": [1, -1], "transition_levels": [{"charges": "+1/-1", "above_valence_band_eV": 0.78, "below_conduction_band_eV": 0.43}], "formation_energy_with_fermi_level_at_valence_band_top_eV": {"+1": 0.65, "0": 1.78, "-1": 2.2}, "formation_energy_with_fermi_level_in_mid_gap_eV": 1.25, "growth_for_these_energies": {"favours_the_defect": "most", "chemical_potentials_from_elements_at_0_K_eV": {"F": -3.35, "Se": -0.49}, "in_equilibrium_with": ["elemental Cu", "elemental Sb", "solid SbF₃ from the Materials Project"]}}, "structure": {"cell": {"a": 6.347, "b": 3.969, "c": 14.923}, "sites": [["Cu", "4c", 0.2462, 0.25, 0.1716], ["Sb", "4c", 0.2749, 0.25, 0.9404], ["Se", "4c", 0.1213, 0.25, 0.3236], ["Se", "4c", 0.3756, 0.25, 0.5972]], "relaxed_in": "r²SCAN+rVV10", "starting_structure": "a calculated one from the Materials Project"}, "ground_state": {"method": "r²SCAN+rVV10", "program": "our DFT code", "energy_above_hull_meV_per_atom": 0, "magnetic_order": "none"}, "notes_on_the_results": {"notes": ["Aligned by the mean electrostatic potential, HSE06's valence-band top lies 0.41 eV below r²SCAN+rVV10's, and its conduction-band bottom 0.09 eV above r²SCAN+rVV10's, whose gap is 0.70 eV with the supercell's settings. These values leave out spin–orbit coupling, which narrows the ground state's gap by 0.04 eV. Unless it is said below, a deep level stays put while those edges move, so its depth changes by that edge's shift.", "The level (+1/−1) takes more than one electron at once (negative U), and there the charge 0 lies 0.35 eV higher.", "At a charge of +1, it has 1 Sb at 1.96 Å, where Se had 2 Cu at 2.40 Å and 1 Sb at 2.60 Å (of which 2 Cu are now 3.43 Å away), and lies 0.7 Å off the site. At a charge of −1, it has 1 Sb at 2.08 Å, where Se had 2 Cu at 2.40 Å and 1 Sb at 2.60 Å (of which 2 Cu are now 3.51 Å away and 1 Sb is now 3.05 Å away), and lies 1.2 Å off the site.", "The following capture's numbers are only for information, and aren't settled, since its level may in truth be shallow. At a charge of 0 the defect can capture an electron from the conduction-band bottom, which frees 0.79 eV. The atoms then move, by 14.9 amu^½ Å in mass-weighted distance, and give 0.70 eV to phonons, so the emission peaks at 0.09 eV. By the forces that set off that motion, the phonons' mean energy is 6 meV, and so the Huang–Rhys factor is 121. That makes the band 0.15 eV wide at half its height in the cold, and 0.45 eV at 300 K. The two states' parabolas cross 0.00 eV up, which is the classical barrier to capture without light. Any error in HSE06's gap passes into these energies. This capture is at the level (0/−1), 0.42 eV above the valence-band top and 0.79 eV below the conduction-band bottom. That isn't among the levels above, since the state at a charge of 0 misses being stable by 0.35 eV where it comes nearest. In that state, with one unpaired electron, it has 1 Sb at 1.97 Å, where Se had 2 Cu at 2.40 Å and 1 Sb at 2.60 Å (of which 2 Cu are now 3.44 Å away), and lies 0.7 Å off the site."]}, "run_times": {"this_property": ["Our DFT code, r²SCAN single point, 2 runs (16 atoms): 11 s (24 k-points) and 31 s (112 k-points) on 4 vCPUs (AMD EPYC).", "Our DFT code, r²SCAN single point with band energies, 3 runs (16 atoms, 72 k-points): from 9 s (bands at 32 k-points) to 17 s (bands at 95 k-points) on 16 vCPUs (AMD EPYC), summing to 36 s.", "Our DFT code, r²SCAN single point with band energies, 2 runs (16 atoms): 22 s (72 k-points, bands at 6 k-points) and 24 s (64 k-points, bands at 4 k-points) on 4 vCPUs (AMD EPYC).", "Our DFT code, HSE06 single point with band energies (16 atoms, 64 k-points, bands at 3 k-points): 3.3 min on 32 vCPUs (AMD EPYC).", "Our DFT code, HSE06 single point (16 atoms, 64 k-points): 2.2 min on 32 vCPUs (AMD EPYC).", "Our DFT code, r²SCAN DFPT Γ-point phonons, permittivity and Born charges with their ground state (16 atoms, 72 k-points, 200-point k-mesh for the density and further k-points of its own for the field's response): 6.0 min on 16 vCPUs (AMD EPYC).", "pydefect, finite-size charge corrections, 13 runs: 2 to 3 s each on 4 vCPUs (AMD EPYC), summing to 36 s.", "Its runs, timed or not, include those on the perfect crystal, and any on an element, but not those behind its hull of competing phases."]}}